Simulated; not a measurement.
{"formula": "Nb6WMo", "space_group": "Amm2", "property": "optical response and colour of a metal", "method": {"name": "r²SCAN", "program": "dft", "known_error": "In our tests on 21 metals, its reflectance near 633 nm missed the measured one by 4 percentage points in the median, but by 19 to 28 in copper, TiN and AuAl₂, and in an earlier test by 38 in VN."}, "notes": ["The spectrum is that of independent particles, without local fields or spin–orbit coupling. The free electrons' damping isn't calculated, but taken as 0.1 eV. The transitions between bands are smeared by 0.1 eV, and their lifetimes, which would smooth peaks and dips, are left out.", "A reflectance is a flat surface's at normal incidence, and the colour is that of its mirror reflection in daylight. They and ε are means over polarisations. The film is free-standing and has that mean ε, and the sunlight is AM1.5G. The sphere is far smaller than the wavelength, and a value for a range is a mean over photon energy.", "The lowest plasmon is taken as the first energy at which ε₁ rises through zero with an ε₂ under 2, or under 5 if that zero is sharp. The strongest peak of energy loss can lie far higher. Over 8 eV ε₁ often grazes zero, so the plasmon can be many eV wide, and another zero could have counted. Its energy hasn't been tested against measurement."], "values": {"unscreened_plasma_energy_of_free_electrons_eV": 7.38, "least_unscreened_plasma_energy_over_polarisations_eV": 6.92, "polarisation_of_plasmon_and_onset": "along b", "lowest_plasmon_eV": 11.32, "interband_onset_eV": null, "reflectance_percent": {"450 nm": 58, "550 nm": 57, "633 nm": 58, "650 nm": 59}, "permittivity_at_633_nm": {"ε1": -3.1, "ε2": 22}, "interband_ε2": {"0.5 eV": 65, "0.75 eV": 23, "1 eV": 17, "1.25 eV": 18, "1.5 eV": 20, "2 eV": 21, "3 eV": 20, "5 eV": 22}, "plasmonic_quality_−ε1/ε2_at_633_nm": 0.14, "colour_CIELAB": {"L*": 80, "a*": 1, "b*": -1, "C*": 1}, "sunlight_absorbed_by_an_opaque_piece_percent": 31, "daylight_through_a_10_nm_film_percent": 19, "width_of_hyperbolic_range_eV": 0.0, "absorption_of_a_small_sphere_in_water_um2_per_um3": {"400 to 700 nm": 12, "700 to 1350 nm": 4.3}, "mean_interband_ε2_from_800_to_2500_nm": 24}, "structure": {"cell": {"a": 4.673, "b": 6.535, "c": 9.088}, "sites": [["Nb", "2a", 0, 0, 0], ["Nb", "2b", 0.5, 0, 0.2479], ["Nb", "4d", 0, 0.2451, 0.7481], ["Nb", "4e", 0.5, 0.2462, 0.498], ["W", "2a", 0, 0, 0.4968], ["Mo", "2b", 0.5, 0, 0.7475]], "relaxed_in": "r²SCAN", "starting_structure": "a calculated one from the Alexandria database"}, "ground_state": {"method": "r²SCAN", "program": "dft", "energy_above_hull_meV_per_atom": 19, "magnetic_order": "none"}, "notes_on_the_results": {"notes": ["The free electrons' plasma energy is 7.38 eV (6.9 along a, 8.2 along b and 7.0 along c). The plasmon is given for light polarised along b, where the crystal conducts best. That polarisation's ε₁ first rises through zero at 3.68 eV, but with an ε₂ of 15 that is too damped to count as a plasmon. The lowest zero that is sharp, or has little loss, is the plasmon at 11.32 eV.", "Up to 8 eV, the mean ε₂ of the transitions between bands has local peaks of 23 at 2.5 eV and 23 at 4.8 eV. For light polarised along b, the ε₂ of the transitions between bands is already over 1 at 0.3 eV, the lowest energy that is looked at, so no onset is given. A clear window, in which it stays under 1 just above the plasmon, is looked for only where the plasmon lies under 5 eV.", "At 633 nm, depending on the polarisation, it reflects 56% along a, 59% along b and 58% along c, a contrast of 3 points.", "The absorption of a small sphere of it in water has no strong, clear peak between 0.5 and 5 eV. The sphere's plasmon needs ε₁ near −3.5 and a small ε₂.", "From 3.58 eV to 3.79 eV, ε₁ is negative for one polarisation and positive for another, and that is the widest of several such stretches. But to count as hyperbolic it has to be larger in size than ε₂ in both, and no such range is 0.05 eV wide. Within that stretch it comes nearest at 3.68 eV, where ε is 0.76 + 15i along a, −0.02 + 15i along b and −0.73 + 16i along c."]}, "run_times": {"this_property": ["r²SCAN single point with independent-particle optics (8 atoms, 420 k-points, 210-point k-mesh for the optics, 138 bands, k·p interpolation between the k-points): 2.4 min on 4 vCPUs (Intel Xeon)."]}}